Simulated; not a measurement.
{"formula": "Ca2SnO4", "space_group": "P4_2/ncm", "property": "Bader charges", "method": {"name": "r²SCAN, with Bader's analysis of the density", "program": "our DFT code", "known_error": "In our tests on over 100 crystals, our DFT code's and VASP's mean charges of an element differed by 0.01 e in the median, and by about 0.3 e at most, in perchlorates, where our DFT code's match a calculation with all the electrons."}, "notes": ["A Bader charge is not an oxidation state: in a salt it's usually smaller, and in an alloy it also counts how the atoms share the space.", "Our own script averages the atoms' charges, and gives any maximum of the density on a bond between two like atoms of a non-metal or metalloid to those atoms.", "The values leave out spin–orbit coupling.", "The remaining notes are on the crystal's structure and ground state.", "The gap in r²SCAN is typically 20 to 30% too narrow, by our tests."], "structure": {"origin_choice": 2, "cell": {"a": 5.722, "c": 11.599}, "sites": [["Ca", "8i", 0.0247, 0.0247, 0.1494], ["Sn", "4c", 0, 0, 0.5], ["O", "4a", 0.75, 0.25, 0], ["O", "4e", 0.25, 0.25, 0.4542], ["O", "8i", 0.0641, 0.0641, 0.6698]], "relaxed_in": "r²SCAN", "starting_structure": "a guess, made by putting other elements into another crystal's structure, and relaxing or resizing it with learned potentials"}, "values": {"mean_charges_e": {"Ca": 1.59, "Sn": 2.56, "O": -1.43}, "mean_basin_volumes_Å3": {"Ca": 12.4, "Sn": 9.4, "O": 15.2}}, "ground_state": {"method": "r²SCAN", "program": "our DFT code", "energy_above_hull_meV_per_atom": 74, "magnetic_order": "none"}, "notes_on_the_results": {"notes": ["The remaining notes are on the crystal's structure and ground state.", "The crystal lies 74 meV per atom above another structure of this formula, a measured one (COD 1529022) in space group Pbam."]}, "run_times": {"this_property": ["Our DFT code, r²SCAN single point with Bader charges (28 atoms, 100 k-points): 35 s on 4 vCPUs (AMD EPYC)."]}}